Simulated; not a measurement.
{"formula": "Rh2GeAs", "space_group": "Pmc2_1", "property": "relaxed structure and formation energy", "method": {"name": "r²SCAN", "program": "dft", "known_error": "On compounds other than oxides and halides in our tests, it missed measured formation enthalpies by 0.06 eV per atom and volumes by 1.6% on average. Its competing phases and elements may have used one too. Put on one zero, their energies agreed within 0.13 meV per atom in nine of ten, but about one magnetic run in fifty ended in another state."}, "notes": ["A learned potential took the relaxation's first steps, and DFT finished it. No distortion of lower symmetry was looked for, except any that an order of spins or orbitals brings, so the crystal may be unstable against one.", "The hull is built from a list of measured and predicted phases of these elements, in the same method. Most of those were relaxed by a learned potential and then loosely by DFT, which in a few left the potential's cell as it was.", "In our tests the cohesive energies of 22 transition metals missed by 0.4 eV per atom on average, and a compound carries its elements' errors in proportion.", "The states at the Fermi level are averaged over about 0.1 eV.", "A label such as Rh1 counts that element's sites, in the structure's order.", "The formation energy is relative to fcc Rh, diamond Ge and black As (not its usual form).", "Our list of phases has no other structure of this formula, so none was compared."], "values": {"formation_energy_eV_per_atom": -0.599, "energy_above_hull_meV_per_atom": 0, "cohesive_energy_eV_per_atom": 5.01, "band_gap_eV": 0.0, "states_at_fermi_level_per_eV_per_atom": 0.16, "unenhanced_sommerfeld_coefficient_mJ_per_K2_per_mol_of_atoms": 0.39, "density_g_per_cm3": 9.57, "volume_Å3_per_atom": 15.34, "magnetic_order": "none", "dimensions_of_bonding": 3, "is_polar": true, "nearest_neighbours_Å": {"Rh–As": 2.44, "Rh–Ge": 2.45}, "neighbours": {"Rh1": "2 Ge at 2.45 and 2.60 Å, 4 As (2 at 2.48 and 2 at 2.60 Å) and 4 Rh (2 at 2.84 and 2 at 3.06 Å)", "Rh2": "2 As at 2.44 and 2.56 Å, 4 Ge (2 at 2.48 and 2 at 2.56 Å) and 4 Rh (2 at 2.84 and 2 at 3.06 Å)", "Ge": "6 Rh at 2.45 to 2.60 Å and 2 As at 2.96 Å", "As": "6 Rh at 2.44 to 2.60 Å and 2 Ge at 2.96 Å"}, "shortest_distances_of_other_pairs_Å": {"Ge–Ge": 3.44}, "lowest_mixture_of_other_formulas": [{"formula": "Rh4Ge3As", "space_group": "Pm", "share_of_atoms": 0.5, "formation_energy_eV_per_atom": -0.584, "structure_is_from": "OQMD"}, {"formula": "Rh4GeAs3", "space_group": "Pm", "share_of_atoms": 0.5, "formation_energy_eV_per_atom": -0.566, "structure_is_from": "OQMD"}], "energy_above_that_mixture_meV_per_atom": -24}, "structure": {"cell": {"a": 3.578, "b": 6.174, "c": 5.553}, "sites": [["Rh", "2a", 0, 0.0481, 0.0008], ["Rh", "2b", 0.5, 0.4507, 0], ["Ge", "2a", 0, 0.3349, 0.3045], ["As", "2b", 0.5, 0.1715, 0.6893]], "relaxed_in": "r²SCAN", "before_relaxation": {"source": "a calculated one from the Open Quantum Materials Database", "space_group": "Pmc2_1", "cell": {"a": 3.594, "b": 6.231, "c": 5.606}, "sites": [["Rh", "2a", 0, 0.0497, 0], ["Rh", "2b", 0.5, 0.4497, 0.0039], ["Ge", "2a", 0, 0.3343, 0.3072], ["As", "2b", 0.5, 0.1713, 0.6915]]}}, "notes_on_the_results": {"notes": ["Through its 4 As, Rh1 shares edges with 4 Rh, and corners with 12 Rh (Rh–As–Rh 75 to 133°). Through its 2 As, Rh2 shares corners with 10 Rh (Rh–As–Rh 69 to 133°). That count leaves out Ge.", "The relaxed crystal is itself among the listed phases, one from OQMD.", "No lower state came from starting with parallel spins."]}, "run_times": {"relaxation_and_ground_state": ["The learned potential PET-MAD, first guess at the structure, which DFT may not use (8 atoms): 11 s on 4 vCPUs (Intel Xeon).", "r²SCAN single point, 5 runs (8 atoms): from 14 s (240 k-points, light settings) to 44 s (672 k-points) on 4 vCPUs (AMD EPYC), summing to 2.2 min.", "r²SCAN relaxation (8 atoms, 320 k-points, 7 steps): 14 s on 16 vCPUs (AMD EPYC).", "r²SCAN single point with band energies (8 atoms, 360 k-points, bands at 305 k-points): 21 s on 16 vCPUs (AMD EPYC).", "Together these used 19 vCPU-minutes."]}}